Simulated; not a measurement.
{"formula": "Co2P3O10", "space_group": "C2/c", "property": "band gap and magnetic moments under pressure", "method": {"name": "r²SCAN+U (U = 2.3 eV on Co), from cells of slightly less and more volume with the shape and atoms relaxed, at 0 K", "program": "dft", "known_error": "In our tests of r²SCAN on nine mostly stiff crystals without moments, the gap's dE/d ln V was on average 1.0 eV from the measured one and its dE/dP 7 meV per GPa, though a soft crystal's error per GPa can be many times that, and those tests say nothing of a magnet's slopes."}, "notes": ["The remaining notes are on the crystal's structure and ground state.", "In our tests on oxides, the gap in r²SCAN with a U missed measured ones by 0.5 eV on average, and was about as often too wide as too narrow.", "r²SCAN+U can choose the wrong magnetic order, or give one to a crystal that really has none."], "caution": "The crystal's structure or ground state is in some doubt; see the notes after the results.", "structure": {"cell": {"a": 13.455, "b": 7.894, "c": 9.384, "beta": 114.44}, "sites": [["Co", "8f", 0.2634, -0.0451, 0.0111], ["P", "4e", 0, 0.5725, 0.25], ["P", "8f", 0.1856, 0.2322, 0.7511], ["O", "8f", 0.0623, 0.3035, 0.6816], ["O", "8f", 0.0786, 0.472, 0.3846], ["O", "8f", 0.1827, 0.0555, 0.8118], ["O", "8f", 0.2127, 0.2292, 0.6071], ["O", "8f", 0.242, 0.1483, 0.125]], "relaxed_in": "r²SCAN+U (U = 2.3 eV on Co)", "starting_structure": "a calculated one from the Materials Project"}, "values": {"gap_slope_with_pressure_meV_per_GPa": -30.1, "gap_slope_with_log_volume_eV": 1.5, "least_direct_gap_slope_with_log_volume_eV": 1.31, "log_moment_slope_with_log_volume": 0.02, "hydrostatic_bulk_modulus_GPa": 49.7}, "ground_state": {"method": "r²SCAN+U", "program": "dft", "energy_above_hull_meV_per_atom": 53, "band_gap_eV": 0.07, "magnetic_order": "antiferromagnetic"}, "notes_on_the_results": {"notes": ["With 1% less and more volume (steps of 0.01 in ln V), and the shape and atoms relaxed, in the same magnetic order, the pressure changes by +0.50 and −0.49 GPa, which is a bulk modulus of 49.7 GPa. Each 1% of volume changes a by 0.44%, b by 0.31% and c by 0.13%, and the angles too.", "The r²SCAN+U gap changes by −15 meV when squeezed and by +15 meV when stretched, so dE/d ln V is 1.50 eV and dE/dP is −30.1 meV per GPa.", "The least direct gap changes by −13 meV when squeezed and by +13 meV when stretched, so its dE/d ln V is 1.31 eV and its dE/dP is −26.3 meV per GPa.", "The integral of the spin density's size, which is 0.46 μB per atom, changes by −0.02% when squeezed and by +0.02% when stretched, so d ln m/d ln V is 0.02.", "The remaining notes are on the crystal's structure and ground state.", "The crystal's relaxation moved far from the starting structure.", "Another structure of this formula, one from the Materials Project in space group P2_1/m, lies 26 meV per atom below the crystal."]}, "run_times": {"this_property": ["r²SCAN+U relaxation in a fixed cell, 9 runs (30 atoms, 84 k-points, spin-polarised): from 64 s (2 steps) to 2.8 min (6 steps) on 16 vCPUs (AMD EPYC), summing to 17 min.", "r²SCAN+U single point with band energies, 3 runs (30 atoms, 84 k-points, spin-polarised): from 89 s (bands at 181 k-points) to 2.6 min (bands at 328 k-points) on 16 vCPUs (AMD EPYC), summing to 5.7 min.", "Together these used 6.0 vCPU-hours."]}}